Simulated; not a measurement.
{"formula": "SrLuAuSe3", "space_group": "P2_1/m", "property": "Mössbauer parameters", "of": {"nucleus": "197Au"}, "method": {"name": "r²SCAN+rVV10", "program": "dft", "known_error": "Those of linear gold(I) were 11 to 38% too small, and those of square-planar gold(III) up to 1.9 mm/s off, most of all where the measured one is near zero."}, "notes": ["Spin–orbit coupling is left out, which can move the gradients at and beside Lu and Au. In our tests it moved some heavy elements' by next to nothing, and Bi's in Bi₂Se₃ by over half.", "The remaining notes are on the crystal's structure and ground state.", "The ground state's two gaps alone don't show whether spin–orbit coupling has inverted the bands."], "caution": "The crystal's structure or ground state is in some doubt; see the notes after the results.", "structure": {"cell": {"a": 8.077, "b": 4.068, "c": 9.384, "beta": 105.32}, "sites": [["Sr", "2e", 0.2152, 0.25, 0.2601], ["Lu", "2e", 0.6818, 0.25, 0.1664], ["Au", "2e", 0.1089, 0.25, 0.5848], ["Se", "2e", 0.0852, 0.25, 0.8598], ["Se", "2e", 0.5654, 0.25, 0.8567], ["Se", "2e", 0.7064, 0.25, 0.4707]], "relaxed_in": "r²SCAN+rVV10", "starting_structure": "a calculated one from the Open Quantum Materials Database"}, "values": {"sites": {"Au": {"isomer_shift_mm_per_s": null, "quadrupole_splitting_mm_per_s": 1.76, "Vzz_1e21_V_per_m2": 16.6, "asymmetry": 0.03, "Vzz_axis": "at 71° to its shortest bond (to Se)"}}}, "ground_state": {"method": "r²SCAN+rVV10", "program": "dft", "energy_above_hull_meV_per_atom": 52, "magnetic_order": "none"}, "notes_on_the_results": {"notes": ["The parameters are for atoms at rest. Velocities are for the γ ray of 77.3 keV. The splitting has the sign of eQVzz, for the ground level's tabulated quadrupole moment Q of +547 mb (Stone, IAEA, INDC(NDS)-0833, 2021).", "At Au the isomer shift comes out as −1.09 mm/s.", "By Löwdin's projections in the DFT code, Au's d orbitals hold 9.73 electrons, and dxy + dx²−y² − (dxz + dyz)/2 − dz² is −0.02, with z along the axis of Vzz. These counts move charge from anions to cations, so they compare only between sites with like neighbours, and to about 0.03 electron. A positive imbalance makes Vzz more positive, but uneven p orbitals, which aren't counted, often outweigh it.", "The isomer shift is against a source in Pt, from the density at the nucleus by a straight line that is fitted to the measured shifts of 12 sites. It misses those by nearly a fifth of their range, so the shift isn't given as a value.", "The remaining notes are on the crystal's structure and ground state.", "In r²SCAN+rVV10, a gap as narrow as this crystal's is often half the real one, or less."]}, "run_times": {"this_property": ["r²SCAN+rVV10 single point with electric field gradients (12 atoms, 140 k-points): 59 s on 4 vCPUs (Intel Xeon).", "r²SCAN+rVV10 single point (12 atoms, 140 k-points): 30 s on 16 vCPUs (Intel Xeon).", "Together these used 12 vCPU-minutes."]}}